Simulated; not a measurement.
{"formula": "Y3As2Se", "space_group": "Immm", "property": "Bader charges", "method": {"name": "r²SCAN, with Bader's analysis of the density", "program": "our DFT code", "known_error": "In our tests on over 100 crystals, our DFT code's and VASP's mean charges of an element differed by 0.01 e in the median, and by about 0.3 e at most, in perchlorates, where our DFT code's match a calculation with all the electrons."}, "notes": ["A Bader charge is not an oxidation state: in a salt it's usually smaller, and in an alloy it also counts how the atoms share the space.", "Our own script averages the atoms' charges, and gives any maximum of the density on a bond between two like atoms of a non-metal or metalloid to those atoms.", "Electrons between the atoms, as in an electride, count as an atom's unless the density has a maximum there."], "values": {"mean_charges_e": {"Y": 1.79, "As": -1.93, "Se": -1.52}, "mean_basin_volumes_Å3": {"Y": 15.7, "As": 33.6, "Se": 32.1}}, "structure": {"cell": {"a": 4.103, "b": 5.795, "c": 12.325}, "sites": [["Y", "2a", 0, 0, 0], ["Y", "4i", 0, 0, 0.3268], ["As", "4j", 0.5, 0, 0.1649], ["Se", "2d", 0.5, 0, 0.5]], "relaxed_in": "r²SCAN", "starting_structure": "a calculated one from the Open Quantum Materials Database"}, "ground_state": {"method": "r²SCAN", "program": "our DFT code", "energy_above_hull_meV_per_atom": 0, "magnetic_order": "none"}, "run_times": {"this_property": ["Our DFT code, r²SCAN single point with Bader charges (6 atoms, 576 k-points): 19 s on 4 vCPUs (AMD EPYC)."]}}